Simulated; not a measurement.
{"formula": "NiBi", "space_group": "Cmcm", "property": "relaxed structure and formation energy", "method": {"name": "r²SCAN", "program": "dft", "known_error": "On compounds other than oxides and halides in our tests, it missed measured formation enthalpies by 0.06 eV per atom and volumes by 1.6% on average. Its competing phases and elements may have used one too. Put on one zero, their energies agreed within 0.13 meV per atom in nine of ten, but about one magnetic run in fifty ended in another state."}, "notes": ["A learned potential took the relaxation's first steps, and DFT finished it. No distortion of lower symmetry was looked for, except any that an order of spins or orbitals brings, so the crystal may be unstable against one.", "The values with spin–orbit coupling rest on a further run, with no atom moved. All the others leave it out. In our tests on four compounds of Pb, formation energies lay 0.12 eV per atom below measured enthalpies on average without the coupling, and 0.03 below with it.", "The hull is built from a list of measured and predicted phases of these elements, in the same method. Most of those were relaxed by a learned potential and then loosely by DFT, which in a few left the potential's cell as it was.", "In our tests the cohesive energies of 22 transition metals missed by 0.4 eV per atom on average, and a compound carries its elements' errors in proportion.", "Without spin–orbit coupling, which lowers free atoms of Tl, Pb, Bi and Po, the cohesive energy is too high.", "The states at the Fermi level are averaged over about 0.1 eV.", "The formation energy is relative to ferromagnetic fcc Ni and rhombohedral Bi."], "structure": {"cell": {"a": 3.721, "b": 10, "c": 4.016}, "sites": [["Ni", "4c", 0, 0.0758, 0.25], ["Bi", "4c", 0, 0.3611, 0.25]], "relaxed_in": "r²SCAN", "before_relaxation": {"source": "a calculated one from the Materials Cloud three-dimensional crystals database, as copied in the data set Massive Atomic Diversity", "space_group": "Cmcm", "cell": {"a": 3.682, "b": 9.944, "c": 3.982}, "sites": [["Ni", "4c", 0, 0.0761, 0.25], ["Bi", "4c", 0, 0.3599, 0.25]]}}, "values": {"formation_energy_eV_per_atom": 0.139, "energy_above_hull_meV_per_atom": 139, "cohesive_energy_eV_per_atom": 3.33, "band_gap_eV": 0.0, "states_at_fermi_level_per_eV_per_atom": 0.62, "unenhanced_sommerfeld_coefficient_mJ_per_K2_per_mol_of_atoms": 1.46, "density_g_per_cm3": 11.9, "volume_Å3_per_atom": 18.68, "magnetic_order": "none", "formation_energy_with_spin_orbit_eV_per_atom": 0.206, "band_gap_with_spin_orbit_eV": 0.0, "states_at_fermi_level_with_spin_orbit_per_eV_per_atom": 0.65, "dimensions_of_bonding": 3, "is_polar": false, "nearest_neighbours_Å": {"Ni–Ni": 2.52, "Ni–Bi": 2.81}, "neighbours": {"Ni": "2 Ni at 2.52 Å (106° apart) and 7 Bi (4 at 2.81, 2 at 2.84 and 1 at 2.85 Å)", "Bi": "7 Ni (4 at 2.81, 2 at 2.84 and 1 at 2.85 Å)"}, "shortest_distances_of_other_pairs_Å": {"Bi–Bi": 3.43}, "lowest_mixture_of_other_formulas": [{"formula": "Bi", "share_of_atoms": 0.5}, {"formula": "Ni", "share_of_atoms": 0.5}], "energy_above_that_mixture_meV_per_atom": 139}, "measured": ["Measured on BiNi (B8_1, P63/mmc): band gap 0 eV (a metal, no gap).", "Measured on BiNi (P63/mmc): formation enthalpy -7.8 kJ/mol, or -0.0404 eV/atom.", "Measured on NiBi (P63/mmc): formation enthalpy -1.85 kcal/mol, or -0.0401 eV/atom (298 K).", "Measured on NiBi (P63/mmc): formation enthalpy -7.4 kJ/mol (298.15 K, solution calorimetry in liquid Bi)."], "notes_on_the_results": {"notes": ["Another structure of this formula, one from the Materials Project in space group P6_3/mmc, lies 115 meV per atom below the crystal. That structure has a formation energy of 0.024 eV per atom and 19.2 Å³ per atom, and is listed with 4 atoms in its primitive cell. On its own mesh of k-points, that structure's gap is zero in r²SCAN. The Materials Project or the COD lists a sample in that space group.", "No lower state came from starting with parallel or opposed spins."]}, "run_times": {"relaxation_and_ground_state": ["r²SCAN single point, 11 runs: from 5 s (4 atoms, 120 k-points, spin-polarised) to 20 s (4 atoms, 480 k-points, spin-polarised, light settings) on 4 vCPUs, summing to 2.0 min.", "r²SCAN relaxation, 2 runs (4 atoms, 6 steps): 8 s (480 k-points) and 41 s (3,024 k-points) on 4 vCPUs.", "r²SCAN single point with band energies (4 atoms, 576 k-points, bands at 474 k-points): 16 s on 4 vCPUs (Intel Xeon 6975P-C).", "r²SCAN single point with density of states (4 atoms, 1,944 k-points): 30 s on 4 vCPUs (Intel Xeon Platinum 8488C).", "r²SCAN+SOC single point with density of states (4 atoms, 1,944 k-points): 4 s on one H100 GPU.", "Together these used 14 vCPU-minutes and 4 s of an H100."]}}